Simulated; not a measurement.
{"formula": "Sn3Br5F", "space_group": "C2/m", "property": "relaxed structure and formation energy", "method": {"name": "r²SCAN+rVV10", "program": "our DFT code"}, "notes": ["The values with spin–orbit coupling rest on a further run, with no atom moved. All the others leave it out. In our tests on six compounds, our DFT code and VASP differed by 0.01 eV per atom on average in the coupling's effect on the formation energy.", "The hull is built from a list of measured and predicted phases of these elements, in the same method. Most of those were relaxed by a learned potential and then loosely by DFT, which in a few left the potential's cell as it was.", "A label such as Sn1 counts that element's sites, in the structure's order.", "The formation energy is relative to grey Sn, solid Br₂ and F₂ molecules.", "Our list of phases has no other structure of this formula, so none was compared.", "The gap of a halide in r²SCAN+rVV10 is typically 25 to 35% too narrow, by our tests."], "caution": "Some of these results are doubtful; see the notes after them.", "values": {"formation_energy_eV_per_atom": -0.985, "energy_above_hull_meV_per_atom": 122, "cohesive_energy_eV_per_atom": 3.06, "band_gap_eV": 2.08, "gap_is_direct": false, "least_direct_gap_eV": 2.26, "density_g_per_cm3": 4.46, "volume_Å3_per_atom": 32.04, "magnetic_order": "none", "formation_energy_with_spin_orbit_eV_per_atom": -0.973, "band_gap_with_spin_orbit_eV": 2.0, "least_direct_gap_with_spin_orbit_eV": 2.18, "dimensions_of_bonding": 3, "is_polar": false, "nearest_neighbours_Å": {"Sn–F": 2.25, "Sn–Br": 2.66}, "neighbours": {"Sn1 and Sn2": "2 F at 2.50 to 2.68 Å and 4 Br at 2.87 to 2.97 Å", "Sn3": "1 F at 2.25 Å and 4 Br (1 at 2.77, 2 at 3.07 and 1 at 3.19 Å) [3 more Br at 3.57 to 3.58 Å]", "Sn4": "6 Br at 2.66 to 3.19 Å [SnBr₆ octahedron, uneven bonds, angles 80 to 97°]", "Br1": "3 Sn (1 at 2.87 and 2 at 2.95 Å)", "Br2": "3 Sn (1 at 2.77, 1 at 2.91 and 1 at 3.19 Å)", "Br3": "2 Sn at 2.66 and 3.19 Å (91° apart)", "Br4": "3 Sn (1 at 2.97, 1 at 3.04 and 1 at 3.07 Å)", "F": "3 Sn (1 at 2.25, 1 at 2.50 and 1 at 2.68 Å)"}, "shortest_distances_of_other_pairs_Å": {"Sn–Sn": 3.86}, "lowest_mixture_of_other_formulas": [{"formula": "SnBr2", "space_group": "Pnma", "share_of_atoms": 0.667, "formation_energy_eV_per_atom": -0.832, "structure_is_from": "the Materials Project"}, {"formula": "SnBrF", "space_group": "Pnma", "share_of_atoms": 0.333, "formation_energy_eV_per_atom": -1.655, "structure_is_by_analogy": true}], "energy_above_that_mixture_meV_per_atom": 122}, "structure": {"cell": {"a": 12.759, "b": 9.795, "c": 9.748, "beta": 108.75}, "sites": [["Sn", "2a", 0, 0, 0], ["Sn", "2c", 0, 0, 0.5], ["Sn", "4i", 0.2582, 0, 0.3755], ["Sn", "4i", 0.3452, 0, 0.8283], ["Br", "4g", 0, 0.2926, 0], ["Br", "4i", 0.2409, 0, 0.0847], ["Br", "4i", 0.4715, 0, 0.6581], ["Br", "8j", 0.1801, 0.1985, 0.6351], ["F", "4i", 0.0718, 0, 0.2898]], "relaxed_in": "r²SCAN+rVV10", "before_relaxation": {"source": "a calculated one from the Alexandria database", "space_group": "C2/m", "cell": {"a": 14.175, "b": 10.018, "c": 9.48, "beta": 111.29}, "sites": [["Sn", "2a", 0, 0, 0], ["Sn", "2c", 0, 0, 0.5], ["Sn", "4i", 0.2387, 0, 0.4035], ["Sn", "4i", 0.3423, 0, 0.8502], ["Br", "4g", 0, 0.2959, 0], ["Br", "4i", 0.2232, 0, 0.0772], ["Br", "4i", 0.437, 0, 0.6381], ["Br", "8j", 0.1835, 0.1867, 0.6262], ["F", "4i", 0.051, 0, 0.2831]]}}, "notes_on_the_results": {"notes": ["DFT reaches this structure both by itself and after a learned potential has taken the relaxation's first steps. No distortion of lower symmetry was looked for, except any that an order of spins or orbitals brings, so the crystal may be unstable against one.", "The crystal's relaxation moved far from the starting structure.", "Through their 4 Br and 2 F, Sn1 and Sn2 each share edges with 2 Sn, and corners with 8 Sn (Sn–F/Br–Sn 109 to 142°). Through its 4 Br and 1 F, Sn3 shares an edge with 1 Sn, and corners with 7 Sn (Sn–F/Br–Sn 91 to 152°). Through its 6 Br, Sn4 shares edges with 2 Sn, and corners with 7 Sn (Sn–Br–Sn 91 to 152°).", "No moments survive from a start with parallel spins.", "The band gap is indirect, from the zone-boundary point k = (0, 0, 0.5) to Γ. The least direct gap lies at Γ. Here k is in the reciprocal axes of the conventional cell."], "on_the_method": {"known_error": "On compounds with a large volume per atom in our tests, it missed measured formation enthalpies by 0.06 eV per atom and volumes by 1.7% on average. Its competing phases and elements may have used any of our builds. Put on one zero, their energies agreed within 0.13 meV per atom in nine of ten, but about one magnetic run in fifty ended in another state."}}, "run_times": {"relaxation_and_ground_state": ["The learned potential PET-MAD, first guess at the structure, which DFT may not use (18 atoms): 17 s on 4 vCPUs (AMD EPYC).", "Our DFT code, r²SCAN+rVV10 single point, 2 runs (18 atoms, 18 k-points, spin-polarised): 4 to 15 s each on 16 vCPUs.", "Our DFT code, r²SCAN+rVV10 single point (18 atoms, 12 k-points): 24 s on 4 vCPUs (Intel Xeon).", "Our DFT code, r²SCAN+rVV10 relaxation, 4 runs (18 atoms): from 15 s (12 k-points, 9 steps) to 28 s (18 k-points, 12 steps) on 16 vCPUs (Intel Xeon), summing to 79 s.", "Our DFT code, r²SCAN+rVV10 single point with band energies, 2 runs (18 atoms, 18 k-points): 14 s (bands at 60 k-points) and 24 s (bands at 36 k-points) on 16 vCPUs (Intel Xeon).", "Our DFT code, r²SCAN+rVV10+SOC single point with band energies (18 atoms, 12 k-points, bands at 11 k-points): 21 s on 16 vCPUs (Intel Xeon).", "Together these used 45 vCPU-minutes."]}}